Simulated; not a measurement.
{"formula": "Nb2NiGa3", "space_group": "P6_3/mmc", "property": "Bader charges", "method": {"name": "r²SCAN, with Bader's analysis of the density", "program": "our DFT code", "known_error": "In our tests on over 100 crystals, our DFT code's and VASP's mean charges of an element differed by 0.01 e in the median, and by about 0.3 e at most, in perchlorates, where our DFT code's match a calculation with all the electrons."}, "notes": ["A Bader charge is not an oxidation state: in a salt it's usually smaller, and in an alloy it also counts how the atoms share the space.", "Our own script averages the atoms' charges, and gives any maximum of the density on a bond between two like atoms of a non-metal or metalloid to those atoms.", "Electrons between the atoms, as in an electride, count as an atom's unless the density has a maximum there."], "structure": {"cell": {"a": 5.078, "c": 7.806}, "sites": [["Nb", "4f", "1/3", "2/3", 0.0694], ["Ni", "2a", 0, 0, 0], ["Ga", "6h", 0.8313, 0.6626, 0.25]], "relaxed_in": "r²SCAN", "starting_structure": "a calculated one from the Alexandria database"}, "values": {"mean_charges_e": {"Nb": 0.73, "Ni": -0.64, "Ga": -0.28}, "mean_basin_volumes_Å3": {"Nb": 15.8, "Ni": 13.5, "Ga": 14.0}}, "ground_state": {"method": "r²SCAN", "program": "our DFT code", "energy_above_hull_meV_per_atom": 0, "magnetic_order": "none"}, "run_times": {"this_property": ["Our DFT code, r²SCAN single point with Bader charges (12 atoms, 700 k-points): 32 s on 4 vCPUs (AMD EPYC)."]}}